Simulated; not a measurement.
{"formula": "Fe2Ru4GaAl", "space_group": "P4/mmm", "property": "magnetic moments under pressure", "method": {"name": "r²SCAN, from cells of slightly less and more volume with the shape and atoms relaxed, at 0 K", "program": "dft", "known_error": "In our tests of r²SCAN on three strongly magnetic metals, the net moment's fall with pressure was within 12% of the measured one in two of them, but three times too small in YFe₂, and in 29 crystals whose d ln m/d ln V was 1 or more, another meta-GGA found no magnetic order in half, and typically differed by a factor of two in the rest."}, "notes": ["The remaining notes are on the crystal's structure and ground state.", "r²SCAN can give a metal moments that are too large, or that the real one lacks, and can choose the wrong order."], "caution": "The crystal's structure or ground state is in some doubt; see the notes after the results.", "values": {"log_moment_slope_with_log_volume": 0.75, "hydrostatic_bulk_modulus_GPa": 233}, "structure": {"cell": {"a": 4.204, "c": 5.948}, "sites": [["Fe", "1a", 0, 0, 0], ["Fe", "1d", 0.5, 0.5, 0.5], ["Ru", "4i", 0, 0.5, 0.249], ["Ga", "1b", 0, 0, 0.5], ["Al", "1c", 0.5, 0.5, 0]], "relaxed_in": "r²SCAN", "starting_structure": "a calculated one from the Open Quantum Materials Database"}, "ground_state": {"method": "r²SCAN", "program": "dft", "energy_above_hull_meV_per_atom": 0, "magnetic_order": "antiferromagnetic"}, "notes_on_the_results": {"notes": ["With 2% less and more volume (steps of 0.02 in ln V), and the shape and atoms relaxed, in the same magnetic order, the pressure changes by +4.88 and −4.44 GPa, which is a bulk modulus of 233 GPa. Each 1% of volume changes a by 0.33% and c by 0.34%.", "The integral of the spin density's size, which is 1.00 μB per atom, changes by −1.48% when squeezed and by +1.51% when stretched, so d ln m/d ln V is 0.75.", "The remaining notes are on the crystal's structure and ground state.", "In its magnetic order, a distortion strains the crystal by up to 0.2%, which is averaged out in the structure that is given."]}, "run_times": {"this_property": ["r²SCAN relaxation in a fixed cell, 7 runs (16 atoms, 420 k-points, spin-polarised): from 24 s (3 steps) to 43 s (2 steps) on 16 vCPUs, summing to 4.0 min."]}}